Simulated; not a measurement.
{"formula": "SrIr3Zn2", "space_group": "P6/mmm", "property": "magnetic moments under pressure", "method": {"name": "r²SCAN, from cells of slightly less and more volume with the shape and atoms relaxed, at 0 K", "program": "dft", "known_error": "In our tests of r²SCAN on three strongly magnetic metals, the net moment's fall with pressure was within 12% of the measured one in two of them, but three times too small in YFe₂, and in 29 crystals whose d ln m/d ln V was 1 or more, another meta-GGA found no magnetic order in half, and typically differed by a factor of two in the rest."}, "notes": ["The values leave out spin–orbit coupling."], "caution": "The crystal's structure or ground state is in some doubt; see the notes after the results.", "values": {"log_moment_slope_with_log_volume": 2.01, "hydrostatic_bulk_modulus_GPa": 159}, "structure": {"cell": {"a": 5.449, "c": 4.073}, "sites": [["Sr", "1a", 0, 0, 0], ["Ir", "3g", 0.5, 0, 0.5], ["Zn", "2c", "1/3", "2/3", 0]], "relaxed_in": "r²SCAN", "starting_structure": "a calculated one from the Alexandria database"}, "ground_state": {"method": "r²SCAN", "program": "dft", "energy_above_hull_meV_per_atom": 31, "magnetic_order": "ferromagnetic"}, "notes_on_the_results": {"notes": ["With 2% less and more volume (steps of 0.02 in ln V), and the shape and atoms relaxed, in the same magnetic order, the pressure changes by +3.34 and −3.03 GPa, which is a bulk modulus of 159 GPa. Each 1% of volume changes a by 0.34% and c by 0.33%.", "The integral of the spin density's size, which is 0.18 μB per atom, changes by −4.07% when squeezed and by +3.96% when stretched, so d ln m/d ln V is 2.01. The net moment changes by −0.030 and +0.029 μB per formula unit.", "The remaining notes are on the crystal's structure and ground state.", "DFT often gives a metal weak moments that the real one lacks, so this one's may not be real.", "The moments vanish in a run with spin–orbit coupling, so the magnetic order that is given may exist only without it."]}, "run_times": {"this_property": ["r²SCAN relaxation in a fixed cell, 5 runs (6 atoms, 972 k-points, spin-polarised, 1 step): 9 to 14 s each on 16 vCPUs (AMD EPYC), summing to 55 s."]}}